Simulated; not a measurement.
{"formula": "Co2SiO4", "space_group": "Imma", "property": "altermagnetism and spin splitting", "method": {"name": "r²SCAN+U (U = 2.3 eV on Co)", "program": "dft", "known_error": "Its classing of a given order agreed with a second analysis for all 137 antiferromagnets in our tests, so it is as sure as the calculated order and structure."}, "notes": ["These values belong to the calculated collinear order, which may well not be the real one, and another order would have others.", "The remaining notes are on the crystal's structure and ground state.", "The measured crystal that matches it was made under high pressure, and may be only metastable at normal pressure.", "A real form can lie above another if it is made at high pressure or temperature. DFT can also misrank two forms, as r²SCAN puts rutile above anatase, and hcp Co above bcc.", "In our tests on oxides, the gap in r²SCAN with a U missed measured ones by 0.5 eV on average, and was about as often too wide as too narrow.", "r²SCAN+U can choose the wrong magnetic order, or give one to a crystal that really has none."], "caution": "The crystal's structure or ground state is in some doubt; see the notes after the results.", "structure": {"cell": {"a": 5.762, "b": 11.542, "c": 8.33}, "sites": [["Co", "4a", 0, 0, 0], ["Co", "4e", 0, 0.25, 0.0274], ["Co", "8g", 0.25, 0.624, 0.25], ["Si", "8h", 0, 0.1214, 0.3837], ["O", "4e", 0, 0.25, 0.2854], ["O", "4e", 0, 0.25, 0.7813], ["O", "8h", 0, 0.014, 0.2562], ["O", "16j", 0.2353, 0.1229, 0.4934]], "relaxed_in": "r²SCAN+U (U = 2.3 eV on Co)", "starting_structure": "a measured one from the Crystallography Open Database"}, "values": {"is_altermagnet": false, "largest_spin_moment_within_a_sphere_μB": 2.62, "best_other_order_less_best_altermagnet_meV_per_magnetic_atom": -7.0}, "measured": ["Measured on Co2SiO4 (olivine, Pnma): ordered moment 3.3 μB (for Co, neutron diffraction).", "Measured on Co2SiO4 (orthorhombic, Pnma): ordered moment 3.3 μB (for Co, 4.2 K).", "Measured on Co2SiO4 (Pnma): ordered moment 3.87 μB (single crystal, for Co, Co1 site (4a), neutron diffraction)."], "ground_state": {"method": "r²SCAN+U", "program": "dft", "energy_above_hull_meV_per_atom": 23, "magnetic_order": "antiferromagnetic"}, "notes_on_the_results": {"notes": ["In the calculated order, spins are opposed in half of the Co1–Co2 pairs at 2.88 Å and in half at 2.91 Å. An element's sites are numbered as they come in the structure. The real crystal's pattern can be another.", "It isn't an altermagnet, since a translation takes one spin's atoms to the other's, which makes the two spins' bands the same at every k-point. Of the orders that were searched, the best altermagnet lies 7 meV per Co higher. That compares the best order of each sort on the structure and k-points of the search's rougher runs, and so leaves out what each gains by relaxing.", "The remaining notes are on the crystal's structure and ground state.", "The crystal lies 23 meV per atom above another structure of this formula, one from the Materials Project in space group Pnma."]}}